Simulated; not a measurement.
{"film": "amorphous In–La oxide (In:La = 5:1)", "defect": "one H in an oxygen vacancy", "series": "Single H atoms in oxygen vacancies in amorphous In–La oxide (In:La = 5:1), from site to site", "method": "Plane-wave PAW DFT in our DFT code, at the one k-point (¼, ¼, ¼) and at the film's own fixed lattice. r²SCAN found the structures, with the middle of a smooth cutoff at 330 eV in the searches and then at 540 eV. HSE06, DD-PBE0 and HISS are single points at those structures, at 510 eV. DD-PBE0 has 1/ε∞ = 0.245 of exact exchange, by the film's calculated ε∞, and HISS is a double range-separated hybrid. An even number of electrons was relaxed without spin, and then tested for a lower magnetic state in r²SCAN, but in the hybrids only at saddles with a narrow gap. \"HSE06, relaxed\" is no single point, but has each structure converged again in HSE06. At each charge DFT relaxed starting structures about the site, and for a full shell that stayed there a learned potential proposed more. The lowest form at the site was taken, which needn't be the lowest in the cell. Where hops were searched, it then settled, step by step, into any lower minimum that it reaches with its electrons kept, either over less than 0.2 eV or, if that minimum is no hop away, by a way no higher than its lowest hop. Values are for the settled form unless they say otherwise. Only forms with the H on metal were searched, and a hydroxyl beside trapped electrons may lie lower, as one did by 1.1 eV in r²SCAN in a cell of amorphous SnO₂. Further electrons count as the defect's if a metal within 4.2 Å of the H has a good share of them, so their trap may be a new bond beside it. Some starts at −1 moved metals, an O or the H by 1 to 3 Å to make room for one, and how fast such a form arises is unknown. The learned potential followed up only the first round of those starts, and only where that gave a new or lower form. A formation energy has the Fermi level at the conduction edge, counts O from ½O₂ and H from ½H₂ at rest, and has Kumagai and Oba's correction for a charge's images. A level (q/q′) is the Fermi level at which those charges tie. Levels are counted from the same method's conduction edge in the perfect cell, with its atoms at rest, so a negative one is in the gap and a positive one in the band. That edge is at Γ, from a 2×2×2 mesh. Electrons that spread over more than a quarter of the atoms are the band's, and give no value. Atoms' shares and charges, lengths and harmonic wavenumbers are r²SCAN's. A free energy adds the ideal gas and three modes for each atom that comes or goes, and no other change in the film's vibrations or edges. To see whether the glass itself had relaxed, each full shell's form was undone, with any missing O put back in the best of up to 25 holes. A form one hop away wasn't, and may include such a gain. It's the end of one of the lowest few hops, and others may end lower. A metal counts as bonded to O and to H within 2.65 and 2.45 Å for In and 3.2 and 2.9 Å for La. A bond to O is broken or made if it passes that by 0.15 Å on both sides. Coordinates are in Å from the O, the vacant site, the H or the middle of two H.", "film's_making": "The film is modelled by 6 cubic and periodic cells of 150 atoms, with no surface and no hydrogen of their own. They're fully oxidised (In at +3, La at +3), so no cation dopes them, and they have no carriers. A learned potential cooled each from a melt, at 30 K/ps from 1,900 to 700 K, at no pressure. Its cations began mixed at random, and cells so small can't show whether they would separate. r²SCAN relaxed the cells to zero pressure, though a cube keeps a shear stress, mostly of 1 to 2 GPa, and aged them: it put a vacancy (neutral, and +2) or a proton at each O, or a hydride beside each metal atom, relaxed, undid that and relaxed again, and kept forms that were over 0.04 eV lower with no O–O or metal–metal bond. A wider search can still find lower ones. A sputtered or ALD film isn't made so, and its structure may differ.", "known_errors": "A random sample of defects was repeated, across some tens of amorphous oxides of In or Sn with various other cations. At the same structures, 34 r²SCAN levels differed in VASP by 0.03 eV, and 70 formation energies by 0.05 (root mean squares; 2 and 4% of the gap). From each method's conduction edge, 136 levels lay on average 0.53 eV higher in r²SCAN than in the RPA with G₀W₀'s edge, and 0.38 higher in HSE06 (20 and 14% of G₀W₀'s gap). DD-PBE0's and HISS's differed from the RPA's by 2 and 4% of it (root mean squares), though their gaps are 19 and 23% wider. None of those was a one-electron level, or that of a hydroxyl's own search. The following tests are of the same methods in amorphous In–Ga–Zn oxides, and not in this film. At 34 sites r²SCAN's search was repeated with twice the effort and another seed. Of their 60 forms, 49 kept their energy within 0.05 eV. Seven came out lower, by up to 0.4 eV (about 30% of r²SCAN's gap), and four higher, by up to 0.75. Forms in five compositions were relaxed again in cells eight times as large, in r²SCAN at the lower cutoff and with no new search. Some bare vacancies then gave their electrons to the band, and fell by 0.4 to 1.5 eV (30% of r²SCAN's gap or more), so the small cell can hold forms that a film wouldn't. They were all three neutral ones whose filled level lay within 0.3 eV of the conduction edge, three of 13 from there to 0.7, and seven of nine at +1 within 0.6, but none of 13 deeper forms. With electrons kept at the defect, 39 levels moved by 0.05 eV (root mean square; 4% of that gap), and 81 formation energies by 0.06, but 20 others, in which more than five atoms move over 0.5 Å, by 0.18 (15%). Those tests were made before starts that rearrange the film were added at −1. With about twice the starts, that form's energy then stayed within 0.05 eV at 11 of 16 sites, fell at two, by up to 0.7 eV (about half of r²SCAN's gap), and rose at three, by up to 0.5. In cells eight times as large, 20 forms with two electrons trapped beside one H were relaxed again too. Five of the nine whose filled level lay over r²SCAN's conduction edge or within 0.3 eV of it gave them to the band, but none of 11 deeper ones. With their electrons kept, their levels moved by 0.05 eV (root mean square; 3% of r²SCAN's gap).", "lab_check": "Nothing that this method gives for defects in this film has been checked against measurements. Against six measured amorphous oxides with Sn or Mg, HSE06's gaps were on average 31% too narrow, and HISS's and DD-PBE0's 12 and 15% off (root mean squares). What follows is of the same method in oxides of In, Ga and Zn alone. We found no measured thermodynamic level or formation energy of this defect in an amorphous film, so those and their trends with composition are unchecked. In crystalline ZnO, r²SCAN makes H on an O site a shallow donor, as is observed. Five of hydrogen's harmonic wavenumbers in crystalline ZnO and In₂O₃ were 5.3% from measured ones in r²SCAN (root mean square, with the stretches' anharmonicity taken out), which just misses our bar of 5%. This defect's two were 8% low and 5% high. HSE06's gap of amorphous InGaZnO₄ is 21% under measured ones, and DD-PBE0's and HISS's are 8 to 9% over.", "cell": {"atoms": "In50 La10 O90", "side_Å": 12.79, "film's_density_g/cm³": 6.82}, "site": "cell 5, site 95 (In3La), an O that was chosen at random, apart from its cell's others", "that_O_in_the_perfect_film": {"its_metals_(and_how_many_O_each_has)": "In at 2.13 Å (6 O), In at 2.13 Å (5 O), In at 2.16 Å (5 O), La at 3.06 Å (9 O)", "Bader_charge_e": -1.3, "electron's_potential_energy_over_the_mean_at_O_eV": 0.07, "atoms_within_3.5_Å_xyz": "O 0.00 0.00 0.00; In -1.01 -0.56 1.79; In 2.10 0.18 0.30; In 0.04 -1.27 -1.74; O 1.96 -1.74 -0.91; O -1.02 1.79 1.92; O -1.78 -0.22 -2.39; O 2.29 1.63 -1.19; La 0.32 3.04 0.05; O -2.43 -1.88 0.26; O 1.86 1.93 1.55; O -0.28 -2.61 2.15; O 0.97 -0.14 -3.32; O 2.86 -1.00 1.74"}, "cell's_gap_eV": {"r²SCAN": 1.55, "HSE06": 2.46, "DD-PBE0": 3.11, "HISS": 3.3, "HSE06, relaxed": 2.57}, "calculated_static_permittivity_in_the_correction": 17.0, "charges": [{"charge": "+1", "starting_structures": "28", "hydrogen_is": "H on metal", "hydrogen": [{"nearest_O_Å": 2.635, "its_metals": "In at 1.88 Å (5 O), In at 1.89 Å (4 O)", "Bader_charge_e": -0.46}], "from_the_chosen_site_Å": 0.46, "film's_change": {"furthest_move": "O by 0.85 Å", "move_over_0.5_Å": "2 O and 1 In", "bonds_broken": "3 In–O", "bonds_made": "2 In–O and 1 La–O"}, "atoms_within_3.5_Å_xyz": "H 0.00 0.00 0.00; In -1.08 -0.38 1.49; In 1.85 0.39 -0.04; O 1.79 -1.43 -1.30; O -1.03 1.96 1.43; O -2.43 -1.59 -0.13; In 0.13 -1.39 -2.56; O 1.88 1.69 -1.61; O -0.34 -2.41 1.82; O 1.85 2.15 1.19; O 0.30 0.08 3.13; O -1.65 -0.07 -2.72; O 2.85 -0.70 1.34", "H's_wavenumbers_cm⁻¹": [1527, 881, 643], "formation_energy_eV": {"r²SCAN": 2.99, "HSE06": 2.88, "DD-PBE0": 3.18, "HISS": 3.39, "HSE06, relaxed": 2.9}, "of_which_the_images'_correction_in_r²SCAN_eV": 0.1, "a_lower_form_one_hop_away": {"hop": "from H on metal to a hydroxyl", "barrier_in_r²SCAN_eV": 0.81, "formation_energy_eV": {"r²SCAN": 2.53, "HSE06": 2.29, "DD-PBE0": 2.6, "HISS": 2.87, "HSE06, relaxed": 2.32}}, "to_add_for_a_free_energy_eV": {"for its H, against 0.05 bar of H₂": {"100 °C": 0.3}, "note": "Those two gases can't be in equilibrium together. In H₂, water sets a far lower potential for O, which wasn't calculated."}}, {"charge": "0", "starting_structures": "10, of which 8 gave electrons to the conduction band", "hydrogen_is": "H on metal", "hydrogen": [{"nearest_O_Å": 2.771, "its_metals": "In at 1.87 Å (4 O), La at 2.53 Å (7 O)", "Bader_charge_e": -0.49}], "trapped_electrons": {"of_the_highest_filled_level": "In with 4 O has 30% (and gains 0.54 e), In with 4 O has 6% (and gains 0.24 e)", "closest_of_those_metals": "In–In at 3.18 Å, against 3.53 in the perfect film"}, "from_the_chosen_site_Å": 1.09, "film's_change": {"furthest_move": "O by 1.10 Å", "move_over_0.5_Å": "5 O, 3 In and 1 La", "bonds_broken": "3 In–O and 2 La–O", "bonds_made": "3 In–O and 3 La–O"}, "trapped_electrons'_Kohn–Sham_level_eV": {"r²SCAN": -0.2, "HSE06": -0.64, "DD-PBE0": -1.26, "HISS": -1.13}, "formation_energy_eV": {"r²SCAN": 4.37, "HSE06": 4.16, "DD-PBE0": 4.18, "HISS": 4.47}}, {"charge": "−1", "starting_structures": "62, of which 33 gave electrons to the conduction band, 3 trapped their charge elsewhere in the film and 1 went to another place or bonding", "hydrogen_is": "H on metal", "hydrogen": [{"nearest_O_Å": 2.631, "its_metals": "In at 1.80 Å (4 O), In at 2.35 Å (6 O)", "Bader_charge_e": -0.46}], "trapped_electrons": {"of_the_highest_filled_level": "In with 4 O has 20% (and gains 0.65 e), In with 4 O has 18% (and gains 0.56 e)", "closest_of_those_metals": "In–In at 2.81 Å, against 3.53 in the perfect film"}, "from_the_chosen_site_Å": 2.01, "film's_change": {"furthest_move": "O by 1.49 Å", "move_over_0.5_Å": "6 O and 4 In", "bonds_broken": "7 In–O", "bonds_made": "5 In–O and 3 La–O"}, "atoms_within_3.5_Å_xyz": "H 0.00 0.00 0.00; In 1.24 -1.23 -0.45; In -2.01 -1.19 -0.30; O -2.08 0.61 -1.49; O -1.49 -1.27 1.84; O -0.41 -2.57 -0.80; O 2.43 0.24 -1.48; O 0.23 2.60 -1.60; In -0.59 1.20 -2.86; O 2.86 -1.15 0.86; La -2.16 2.39 0.09; In 2.39 0.73 2.19; In 0.03 -0.16 3.45", "H's_wavenumbers_cm⁻¹": [1516, 733, 587], "trapped_electrons'_Kohn–Sham_level_eV": {"r²SCAN": -0.97, "HSE06": -1.54, "DD-PBE0": -2.18, "HISS": -2.09, "HSE06, relaxed": -1.58}, "formation_energy_eV": {"r²SCAN": 4.26, "HSE06": 3.81, "DD-PBE0": 3.52, "HISS": 3.81, "HSE06, relaxed": 3.81}, "of_which_the_images'_correction_in_r²SCAN_eV": 0.04, "to_add_for_a_free_energy_eV": {"note": "Those two gases can't be in equilibrium together. In H₂, water sets a far lower potential for O, which wasn't calculated."}}], "level_(+1/−1)_from_the_conduction_edge_eV": {"r²SCAN": 0.64, "HSE06": 0.47, "DD-PBE0": 0.17, "HISS": 0.21, "HSE06, relaxed": 0.45}, "that_level_with_the_lower_forms_one_hop_away_eV": {"r²SCAN": 0.86, "HSE06": 0.76, "DD-PBE0": 0.46, "HISS": 0.47, "HSE06, relaxed": 0.74}, "stable_charge_at_the_conduction_edge,_before_any_hop": {"r²SCAN": "+1", "HSE06": "+1", "DD-PBE0": "+1", "HISS": "+1", "HSE06, relaxed": "+1"}, "those_methods_agree_on_it": true, "formation_energy_of_this_site's_vacancy_with_no_H,_before_any_settling_elsewhere,_by_charge_eV": {"+2": {"r²SCAN": 3.04, "HSE06": 3.15, "DD-PBE0": 3.76, "HISS": 4.18}, "0": {"r²SCAN": 3.13, "HSE06": 2.82, "DD-PBE0": 2.84, "HISS": 3.17, "HSE06, relaxed": 2.85}}, "energy_of_filling_it_from_H₂,_for_each_H,_with_electrons_at_the_conduction_edge_eV": {"from charge 0 to +1": {"r²SCAN": -0.14, "HSE06": 0.05, "DD-PBE0": 0.35, "HISS": 0.23, "HSE06, relaxed": 0.06}, "from charge +2 to +1": {"r²SCAN": -0.05, "HSE06": -0.28, "DD-PBE0": -0.57, "HISS": -0.79}}, "notes": ["At charge 0, in r²SCAN and relaxed HSE06, the highest filled level lies over the conduction edge or within 0.6 eV of it, so in a larger cell the band may take its electrons.", "At charge 0, relaxing in HSE06 led to another structure, with a move of 1.2 Å, so that has no value.", "At charge −1, the film doesn't go back once the defect is undone, but in r²SCAN stays 0.07 eV over where it began.", "HSE06's relaxation of the perfect film moved an atom by 0.6 Å, so its formation energies may include a change of the film's own."], "note_on_the_runs": "A run of rough relaxations has up to four, with the time of all and the steps of the longest.", "run_times": ["rough r²SCAN relaxations of a search, in our DFT code, 49 runs (150 atoms): 111 to 1,462 s each on 4 vCPUs (AMD EPYC, Intel Xeon).", "relaxations with a learned potential, and not DFT, 2 runs (150 atoms): 4 to 6 s each on one shared H100.", "r²SCAN relaxation and single point, in our DFT code, 5 runs (150 atoms): 152 to 1,292 s each on 8 vCPUs (AMD EPYC, Intel Xeon).", "single points in HSE06, DD-PBE0, HISS, with the search for lower states, in our DFT code, 4 runs (150 atoms): 819 to 5,677 s each on 16 vCPUs (Intel Xeon).", "HSE06 relaxation and single point, in our DFT code, 4 runs (150 atoms): 410 to 3,717 s each on 16 vCPUs (AMD EPYC, Intel Xeon).", "r²SCAN force constants by finite differences, in our DFT code, 3 runs (150 atoms): 155 to 254 s each on 8 vCPUs (AMD EPYC, Intel Xeon).", "the molecule O₂ in each method, in our DFT code (2 atoms): 634 s on 8 vCPUs (Intel Xeon).", "the molecule H₂ in each method, in our DFT code (2 atoms): 108 s on 8 vCPUs (AMD EPYC 9755).", "single points in r²SCAN, HSE06, DD-PBE0, HISS, with the search for lower states, in our DFT code (150 atoms): 6,931 s on 32 vCPUs (Intel Xeon).", "single points in HSE06, with the search for lower states, in our DFT code (150 atoms): 34 s on one H100."]}